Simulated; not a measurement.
{"formula": "C14H14N4S4", "space_group": "C2/c", "property": "spin–orbit splittings at the band edges", "method": {"name": "r²SCAN with spin–orbit coupling", "program": "dft", "known_error": "In our tests on 11 semiconductors with no atom heavier than tellurium, r²SCAN's split-off energies were typically 5% under the measured ones (in Carrier and Wei, arXiv:cond-mat/0403409), while its gaps are usually too narrow, and its spin splittings have had only one test against measurement (Sakano et al., arXiv:1205.3005)."}, "notes": ["The bands, and so the gap, were made self-consistent with spin–orbit coupling, with no atom moved.", "The crystal has an inversion, which with time reversal keeps every level twofold, so no band's spins are split.", "Coordinates of k are in the reciprocal axes of the conventional cell.", "The remaining notes are on the crystal's structure and ground state.", "In a crystal of molecules, the gap in r²SCAN+rVV10 was typically 35 to 45% narrower than by G₀W₀ in our tests."], "structure": {"cell": {"a": 17.673, "b": 9.006, "c": 10.982, "beta": 115.12}, "sites": [["C", "8f", 0.0409, 0.2322, 0.2992], ["C", "8f", 0.0418, 0.4994, 0.7982], ["C", "8f", 0.082, 0.3657, 0.3468], ["C", "8f", 0.0889, 0.3583, 0.8527], ["C", "8f", 0.1179, 0.1261, 0.024], ["C", "8f", 0.1834, 0.1069, 0.6123], ["C", "8f", 0.2142, 0.2499, 0.683], ["H", "8f", 0.0729, 0.1284, 0.3384], ["H", "8f", 0.0726, 0.2706, 0.7774], ["H", "8f", 0.1466, 0.3671, 0.4209], ["H", "8f", 0.1562, 0.3767, 0.8961], ["H", "8f", 0.1633, 0.3306, 0.6554], ["H", "8f", 0.2384, 0.2052, 0.3455], ["H", "8f", 0.2401, 0.234, 0.7919], ["N", "8f", 0.1719, 0.0863, 0.9772], ["N", "8f", 0.2089, 0.0468, 0.5284], ["S", "8f", 0.062, 0.2912, 0.9868], ["S", "8f", 0.1081, -0.0013, 0.1348]], "relaxed_in": "r²SCAN+rVV10", "starting_structure": "a measured one from the Crystallography Open Database"}, "values": {"r²SCAN_gap_without_the_coupling_eV": 3.45, "r²SCAN_gap_with_the_coupling_eV": 3.45, "valence_top_at": "near k = (0.04, 0.54, 0.04)", "conduction_bottom_at": "near k = (0, 0.33, 0)", "valence_spin_splitting_meV": 0, "valence_spin_splitting_coefficient_α_eV_Å": 0, "conduction_spin_splitting_meV": 0, "conduction_spin_splitting_coefficient_α_eV_Å": 0}, "ground_state": {"method": "r²SCAN+rVV10", "program": "dft", "energy_above_hull_meV_per_atom": 251, "magnetic_order": "none"}, "notes_on_the_results": {"notes": ["Without the coupling, neither edge is a threefold level that lies clear of the other bands, so no split-off energy is given.", "The remaining notes are on the crystal's structure and ground state.", "Its volume ends 7% smaller than in the measured structure from which it began. The calculation leaves out thermal and zero-point expansion."]}, "run_times": {"this_property": ["r²SCAN single point, 2 runs (72 atoms): 11 s (16 k-points) and 19 s (48 k-points) on 16 vCPUs (Intel Xeon).", "r²SCAN single point with band energies, 3 runs (72 atoms, 16 k-points): from 19 s (bands at 50 k-points) to 32 s (bands at 19 k-points) on 16 vCPUs, summing to 70 s.", "r²SCAN+SOC single point with band energies (72 atoms, 16 k-points, with a search for the band edges over many further k-points): 60 s on 16 vCPUs (Intel Xeon).", "Together these used 43 vCPU-minutes."]}}